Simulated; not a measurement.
{"formula": "ZrO2", "space_group": "Pbca", "property": "point defect", "of": {"defect": "Sc on Zr's site"}, "method": {"name": "HSE06 supercell at one k-point, with the atoms held where r²SCAN left them after a search in PBEsol, and corrected for its size", "program": "VASP 6.6.1, with our DFT code for the band gap and the permittivities, and pydefect 0.10.1 for the correction"}, "notes": ["Charges from +1 to −1 were calculated, in a supercell of 96 atoms whose images lie 10.5 Å apart. There, at one mean-value k-point, away from Γ, VASP relaxed nine defect structures with PBEsol, and then, with r²SCAN, the best at each charge that the defect held. A relaxation stops, often at its first step in the second functional, once it is predicted to gain under 4 meV more in the first or 8 meV in the second, and that gain is counted. One that runs out of steps may have up to 50 meV left. The size correction (after Kumagai and Oba) uses a static permittivity of 22 to 28 by axis.", "VASP then ran HSE06 on four of the defect's structures and on the perfect cell, with the atoms held. Those are the states that were stable in r²SCAN or might become so, with any other spin that lay lowest in PBEsol but that neither of the two could hold, and the hybrid hasn't tested any other charge. The valence-band top is the perfect cell's highest level, moved by r²SCAN's step from its k-point to the true top, and the gap of 5.4 eV is HSE06's by our DFT code.", "Where Sc has a partly filled d or f shell, its levels are less sure, since its structures and spins come from semilocal functionals, and a hybrid too can misplace such a shell.", "This Sc has no valence electron left to give once the defect's charge is −1, so at +1 the further holes are on the host's atoms. Only the nearest neighbours are listed, so longer bonds may be left out.", "The remaining notes are on the crystal's structure and ground state.", "The gap in r²SCAN is typically 20 to 30% too narrow, by our tests."], "caution": "Some of these results are doubtful; see the notes after them.", "structure": {"cell": {"a": 5.099, "b": 10.092, "c": 5.27}, "sites": [["Zr", "8c", 0.247, 0.1156, 0.0342], ["O", "8c", 0.0021, 0.0222, 0.7388], ["O", "8c", 0.1277, 0.7104, 0.3742]], "relaxed_in": "r²SCAN", "starting_structure": "a calculated one from the Materials Project"}, "values": {"host_band_gap_eV": 5.38, "stable_charges": [1, -1], "transition_levels": [{"charges": "+1/-1", "above_valence_band_eV": 1.14, "below_conduction_band_eV": 4.24}]}, "ground_state": {"method": "r²SCAN", "program": "our DFT code", "energy_above_hull_meV_per_atom": 13, "magnetic_order": "none"}, "notes_on_the_results": {"notes": ["As the Fermi level rises through the gap, the defect's charge goes from +1 to −1. (+1/−1) lies 1.14 eV above the valence-band top and 4.24 eV below the conduction-band bottom. It takes more than one electron at once (negative U), and there the charge 0 lies 0.32 eV higher.", "Counting from the valence-band top, the study from r²SCAN's energies, in the same gap, has (+1/−1) at 1.01 eV.", "At a charge of −1, it has 7 O at 2.07 to 2.24 Å, where Zr had 7 O at 2.05 to 2.23 Å. At a charge of +1, it has 7 O at 2.06 to 2.25 Å, where Zr had 7 O at 2.05 to 2.23 Å, and lies 0.3 Å off the site, and one O atom has moved 0.8 Å off its site, and two O have formed a bond of 1.51 Å.", "At a charge of +1, HSE06 leaves a force of 1.0 eV/Å, net of any in the perfect cell, on an atom, so that state might gain up to some tenths of an eV by relaxing.", "HSE06 often makes so wide a gap too narrow, by a few tenths of an eV or, in the widest, by over 2 eV, so levels may lie further from one edge or both than is given, and one just inside the true gap may be missed.", "The remaining notes are on the crystal's structure and ground state.", "The crystal lies 13 meV per atom above another structure of this formula, a measured one (COD 2300296) in space group P2_1/c."], "on_the_method": {"known_error": "Only two deep acceptors' levels were checked, which were 0.06 and 0.13 eV deeper than measured."}}, "run_times": {"this_property": ["Our DFT code, r²SCAN single point (24 atoms, 48 k-points): 15 s on 4 vCPUs (AMD EPYC).", "Our DFT code, HSE06 single point with band energies (24 atoms, 18 k-points, bands at 3 k-points): 66 s on 16 vCPUs (AMD EPYC).", "Our DFT code, r²SCAN single point with band energies (24 atoms, 64 k-points, bands at 4 k-points): 18 s on 4 vCPUs (AMD EPYC).", "Our DFT code, r²SCAN DFPT Γ-point phonons, permittivity and Born charges with their ground state (24 atoms, 48 k-points, further k-points of its own for the field's response): 71 s on 16 vCPUs (AMD EPYC).", "pydefect, finite-size charge corrections, 19 runs: 2 to 3 s each on 4 vCPUs (AMD EPYC), summing to 44 s.", "Its runs, timed or not, include those on the perfect crystal, and the semilocal search for the defect's structures."]}}